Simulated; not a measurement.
{"material": "amorphous Ge₇Te₆₅Se₂₈", "family": "selector and phase-change alloys", "design": {"base": "Te", "second": "Se", "second_percent": 28, "third": "Ge", "third_percent": 7, "fourth": null, "fourth_percent": 0}, "nominal_atomic_percent": {"Ge": 7.0, "Se": 28.0, "Te": 65.0}, "method": "One cell of this glass, which learned potentials quenched from the melt and DFT then relaxed. One cell's values scatter about the glass's. The melts were cooled under a load, which was chosen to bring six trial glasses near their measured densities. So fast a quench leaves more disorder than a real glass has, and the composition may really crystallise or unmix. VASP then calculated the cells in r²SCAN+rVV10 at one k-point, without spin. A cell counts as relaxed if no force is over 0.15 eV/Å. A learned potential proposes how the ions follow a strain or a field, and directions in which it slides are pinned. That can leave one cell's modulus a fifth too high. The moduli are Voigt's averages, an upper bound. Neighbours are counted within 0.4 Å of the sum of their covalent radii but not across four-membered rings, and their means are over the atoms. The mean bond length averages each kind of bond's median. The formation energy is from the elements' crystals and molecules, whose runs had their own cutoff and k-meshes, with no correction. The electrons' responses are plain r²SCAN's. The spectrum is of independent electrons on a finer mesh, with the empty bands raised by HSE06's shift. Tauc's line is fitted where α is 100,000 to 400,000 per cm. The index is at 1550 nm, from that spectrum alone. The index leaves out the defects' absorption, below the Tauc gap or under 0.25 eV in r²SCAN. A nearly gapless cell's index can be a fifth from the others'.", "check_against_measurements": {"summary": "Against measurements on chalcogenide films and glasses, this method's mean error, and its root-mean-square error in a change, were: density 3% low and 4% (32 cases, and 1 with no value); Young's modulus 14% low and 20% (32 cases); index 7% high and 11% (18 cases); dielectric constant κ 4% high and 24% (8 cases, and 2 with no value); Tauc gap 22% low and 29% (27 cases). Over amorphous materials of all sorts, they were 1% high and 2% for 50 bond lengths, and 1% high and 13% for 53 coordination numbers. Between like materials the Tauc gap did no better than predicting no change. There were too few cases to judge dielectric constant κ. No formation energy or thermal conductivity was compared.", "properties": {"density": {"bar": "met", "least_change_taken_as_resolved": "10%"}, "Young's modulus": {"bar": "missed, with an error in a change of 20%, against a bar of 13% and 44% for predicting no change", "least_change_taken_as_resolved": "22%"}, "refractive index": {"bar": "missed, with an error in a change of 11%, against a bar of 3.5% and 22% for predicting no change", "least_change_taken_as_resolved": "13%"}, "mean bond length": {"bar": "missed, with an error in a change of 2.7% among films, against a bar of 2% and 22% for predicting no change", "least_change_taken_as_resolved": "4%"}, "mean coordination number": {"bar": "missed, with an error in a change of 13% (15% among films), against a bar of 10% and 69% for predicting no change", "least_change_taken_as_resolved": "17%"}}, "failed": {"Tauc gap, between like materials": "an error in a change of 29%, against a bar of 9% and 24% for predicting no change"}}, "atoms_in_the_cell": {"Ge": 7, "Se": 28, "Te": 65}, "density_g_per_cm3": 5.285, "youngs_modulus_gpa": 17.492, "mean_coordination": 2.38, "mean_bond_length_angstrom": 2.669, "formation_energy_ev_per_atom": 0.044, "bulk_modulus_gpa": 14.742, "shear_modulus_gpa": 6.716, "failures": [], "structure_from_the_learned_potential": {"cubic_cell_side_angstrom": 15.062, "positions_angstrom": {"Ge": [[5.838, 11.676, 10.151], [11.275, 11.241, 1.078], [3.399, 12.745, 2.702], [10.85, 8.048, 5.018], [6.796, 1.082, 0.289], [9.006, 8.307, 1.694], [7.636, 14.218, 9.508]], "Se": [[10.321, 5.883, 5.909], [7.124, 1.426, 2.641], [8.11, 2.653, 14.167], [13.22, 7.879, 11.54], [4.561, 1.547, 14.807], [6.827, 7.974, 2.574], [8.749, 7.169, 14.674], [9.018, 9.587, 5.098], [4.981, 13.352, 4.416], [5.314, 13.797, 9.057], [1.572, 11.885, 14.218], [13.218, 1.075, 1.728], [4.676, 9.981, 8.984], [14.525, 12.913, 14.439], [10.981, 7.479, 2.693], [8.204, 11.925, 9.798], [7.506, 13.866, 14.921], [0.848, 1.457, 5.925], [8.947, 10.656, 1.151], [11.413, 13.468, 0.259], [12.106, 9.475, 14.721], [11.98, 11.348, 3.323], [7.845, 0.459, 11.44], [7.582, 8.854, 10.477], [2.448, 10.689, 3.274], [0.689, 10.628, 7.856], [4.764, 12.76, 0.748], [5.362, 11.72, 12.434]], "Te": [[5.927, 7.234, 6.282], [6.289, 8.013, 15.043], [1.601, 6.955, 7.604], [6.155, 7.135, 11.883], [13.101, 9.043, 5.883], [0.144, 13.152, 8.19], [14.611, 11.266, 3.149], [14.414, 13.655, 11.973], [11.139, 5.61, 12.382], [10.636, 3.928, 1.869], [14.98, 1.334, 8.354], [10.322, 2.572, 4.192], [4.602, 3.74, 4.71], [3.173, 6.739, 3.093], [9.612, 6.039, 8.409], [14.566, 9.05, 0.235], [12.526, 13.233, 7.391], [7.733, 3.86, 7.153], [9.754, 2.205, 10.413], [7.95, 8.824, 7.332], [2.949, 1.675, 3.371], [13.09, 7.931, 8.539], [12.631, 3.445, 13.209], [7.923, 4.916, 11.289], [6.224, 3.568, 9.507], [3.177, 14.951, 10.967], [14.364, 6.871, 1.973], [10.06, 8.758, 11.368], [0.205, 13.588, 4.652], [1.403, 14.376, 2.186], [3.904, 2.947, 12.354], [9.605, 14.081, 13.446], [12.461, 0.675, 4.104], [1.673, 10.071, 10.211], [4.794, 5.187, 13.915], [3.07, 8.61, 1.011], [6.191, 1.639, 6.194], [3.045, 14.094, 14.434], [11.325, 13.261, 9.863], [0.885, 0.905, 12.206], [9.04, 12.756, 6.303], [2.389, 3.992, 10.092], [11.986, 0.613, 11.129], [1.874, 2.994, 1.183], [11.058, 9.785, 8.98], [8.675, 0.27, 7.357], [0.399, 5.902, 10.979], [6.809, 11.881, 3.252], [1.207, 4.29, 6.523], [3.935, 9.541, 12.698], [4.697, 11.463, 6.788], [0.69, 7.542, 4.232], [6.618, 3.913, 2.786], [4.224, 9.269, 5.153], [8.908, 13.597, 3.69], [15.028, 4.807, 13.501], [11.697, 4.343, 9.615], [14.451, 10.14, 11.767], [2.655, 0.715, 8.311], [13.622, 4.804, 5.923], [10.246, 1.746, 0.173], [12.263, 2.785, 7.235], [14.309, 3.461, 1.853], [4.004, 5.791, 8.519], [2.568, 6.876, 13.861]]}}, "structure_relaxed_by_dft": {"cubic_cell_side_angstrom": 15.125, "positions_angstrom": {"Ge": [[5.809, 11.85, 10.121], [11.222, 11.376, 1.158], [3.288, 12.744, 2.739], [10.672, 7.928, 4.974], [6.775, 1.175, 0.356], [9.124, 8.348, 1.555], [7.633, 14.359, 9.453]], "Se": [[10.371, 5.758, 5.917], [7.049, 1.616, 2.695], [8.031, 2.745, 14.234], [13.285, 7.947, 11.603], [4.451, 1.541, 15.053], [6.962, 7.972, 2.424], [8.947, 7.081, 14.651], [8.839, 9.382, 5.186], [4.865, 13.38, 4.467], [5.268, 13.984, 9.069], [1.472, 11.858, 14.516], [13.289, 1.317, 1.876], [4.616, 10.091, 9.043], [14.464, 12.865, 14.678], [11.055, 7.531, 2.647], [8.165, 12.051, 9.707], [7.5, 14.018, 15.098], [0.874, 1.683, 6.204], [8.943, 10.71, 1.068], [11.404, 13.643, 0.421], [12.117, 9.68, 14.838], [11.89, 11.332, 3.423], [7.828, 0.421, 11.487], [7.832, 9.049, 10.661], [2.326, 10.661, 3.214], [0.33, 10.512, 8.314], [4.702, 12.75, 0.814], [5.317, 11.929, 12.416]], "Te": [[6.149, 7.575, 6.094], [6.477, 7.916, 14.863], [1.703, 7.416, 6.867], [6.345, 7.268, 11.722], [12.975, 8.936, 5.754], [0.235, 13.081, 8.549], [14.532, 11.233, 3.303], [14.357, 13.561, 12.189], [11.235, 5.336, 12.654], [10.495, 3.948, 2.291], [15.014, 1.544, 8.575], [10.14, 2.203, 4.334], [4.478, 3.943, 4.551], [3.167, 6.785, 2.793], [9.618, 5.961, 8.53], [14.554, 9.325, 0.409], [12.846, 13.37, 7.408], [7.712, 4.104, 7.055], [9.727, 2.132, 10.567], [8.238, 8.88, 7.778], [2.97, 1.64, 3.453], [12.99, 7.646, 8.185], [12.842, 3.272, 13.531], [8.057, 4.961, 11.215], [6.377, 3.554, 9.451], [3.135, 14.827, 11.28], [14.438, 6.608, 1.141], [10.625, 8.654, 11.476], [0.126, 13.58, 4.728], [1.326, 14.471, 2.317], [3.989, 2.754, 12.704], [9.642, 14.158, 13.669], [12.511, 0.578, 4.148], [1.899, 9.912, 10.388], [5.029, 5.13, 13.884], [3.174, 8.593, 0.663], [5.807, 2.061, 6.158], [2.924, 14.063, 14.598], [11.399, 13.187, 9.766], [0.768, 0.73, 12.44], [9.457, 13.257, 6.081], [3.023, 4.033, 10.044], [11.882, 0.431, 11.205], [1.829, 3.07, 1.377], [11.148, 9.718, 8.961], [8.769, 0.471, 7.445], [0.487, 4.938, 10.522], [6.712, 11.851, 3.445], [1.271, 4.358, 6.446], [4.069, 9.646, 12.646], [4.523, 11.584, 6.794], [0.55, 7.179, 3.625], [6.647, 4.128, 2.734], [4.316, 9.511, 4.932], [8.682, 13.782, 3.493], [0.108, 4.661, 13.242], [11.782, 4.281, 9.815], [14.757, 9.911, 12.148], [2.757, 1.248, 8.994], [13.685, 4.967, 6.108], [10.204, 2.037, 0.276], [12.473, 2.785, 7.33], [14.522, 3.546, 2.52], [4.129, 6.437, 7.709], [2.792, 6.804, 13.668]]}}, "run_times": ["melt and quench on a learned NEP in LAMMPS, and an anneal on PET-MAD-S 1.6, 6 runs (100 atoms): 685 to 1,285 s each on 4 vCPUs (AMD EPYC, Intel Xeon).", "r²SCAN+rVV10 relaxation in VASP, 6 runs (100 atoms): 1,754 to 4,415 s each on 16 vCPUs (AMD EPYC, Intel Xeon).", "r²SCAN response to a field in VASP, with no result, 2 runs: 131 to 198 s each on 16 vCPUs (AMD EPYC).", "r²SCAN+rVV10 elastic constants in VASP, 5 runs (100 atoms): 1,241 to 1,886 s each on 16 vCPUs (Intel Xeon).", "HSE06 levels in VASP, 3 runs (100 atoms): 272 to 312 s each on 16 vCPUs (AMD EPYC, Intel Xeon).", "r²SCAN optical spectrum in VASP, 3 runs (100 atoms): 820 to 1,217 s each on 16 vCPUs (AMD EPYC).", "r²SCAN response to a field in VASP (100 atoms): 4,558 s on 16 vCPUs (AMD EPYC).", "r²SCAN+rVV10 force constants in VASP (100 atoms): 861 s on 16 vCPUs (AMD EPYC)."]}